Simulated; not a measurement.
{"formula": "C7H6BrNO", "space_group": "P2_12_12_1", "property": "Bader charges", "method": {"name": "r²SCAN+rVV10, with Bader's analysis of the density", "program": "our DFT code", "known_error": "In our tests on over 100 crystals, our DFT code's and VASP's mean charges of an element differed by 0.01 e in the median, and by about 0.3 e at most, in perchlorates, where our DFT code's match a calculation with all the electrons."}, "notes": ["Sites are numbered by element in the order of the structure's list, and are given only where an element's atoms differ by 0.05 e or more.", "A Bader charge is not an oxidation state: in a salt it's usually smaller, and in an alloy it also counts how the atoms share the space.", "Our own script averages the atoms' charges, and gives any maximum of the density on a bond between two like atoms of a non-metal or metalloid to those atoms.", "The remaining notes are on the crystal's structure and ground state.", "In a crystal of molecules, the gap in r²SCAN+rVV10 was typically 35 to 45% narrower than by G₀W₀ in our tests."], "structure": {"cell": {"a": 4.593, "b": 6.57, "c": 22.486}, "sites": [["C", "4a", 0.0061, 0.2404, 0.345], ["C", "4a", 0.0283, 0.4954, 0.4228], ["C", "4a", 0.0542, 0.9934, 0.8952], ["C", "4a", 0.0955, 0.0649, 0.3164], ["C", "4a", 0.1369, 0.3053, 0.3982], ["C", "4a", 0.1429, 0.8157, 0.9232], ["C", "4a", 0.1834, 0.0492, 0.842], ["H", "4a", -0.0055, 0.0179, 0.2751], ["H", "4a", 0.0263, 0.3224, 0.0081], ["H", "4a", 0.1183, 0.5842, 0.5856], ["H", "4a", 0.0396, 0.7714, 0.9643], ["H", "4a", 0.1689, 0.8299, 0.1742], ["H", "4a", 0.1766, 0.0506, 0.0952], ["O", "4a", 0.1033, 0.4455, 0.9865], ["N", "4a", 0.1367, 0.616, 0.4619], ["Br", "4a", 0.0488, 0.285, 0.8014]], "relaxed_in": "r²SCAN+rVV10", "starting_structure": "a measured one from the Crystallography Open Database"}, "values": {"mean_charges_e": {"C": 0.08, "H": 0.17, "O": -0.79, "N": -0.68, "Br": -0.1}, "charges_of_unlike_sites_e": {"C1": -0.03, "C2": 0.65, "C3": 0.03, "C4": 0.01, "C5": 0.0, "C6": -0.01, "C7": -0.13, "H1": 0.08, "H2": 0.63, "H3": 0.08, "H4": 0.11, "H5": 0.06, "H6": 0.09}, "mean_basin_volumes_Å3": {"C": 10.4, "H": 5.4, "O": 14.9, "N": 13.2, "Br": 35.7}}, "ground_state": {"method": "r²SCAN+rVV10", "program": "our DFT code", "energy_above_hull_meV_per_atom": 398, "magnetic_order": "none"}, "notes_on_the_results": {"notes": ["The remaining notes are on the crystal's structure and ground state.", "Its volume ends 5% smaller than in the measured structure from which it began. The calculation leaves out thermal and zero-point expansion."]}, "run_times": {"this_property": ["Our DFT code, r²SCAN+rVV10 single point with Bader charges (64 atoms, 60 k-points): 23 s on 16 vCPUs (AMD EPYC)."]}}